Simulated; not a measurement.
{"formula": "Ba2BiZnO6", "space_group": "Fm-3m", "property": "plasma frequency and Fermi velocity", "method": {"name": "r²SCAN", "program": "The DFT code and BoltzTraP2 26.3.1", "known_error": "In our tests on 28 metals, its plasma frequencies missed the measured ones by 13% in the median and were mostly too high, most of all in the magnets Fe and FeSn, at 1.7 and 2.6 times the measured."}, "notes": ["BoltzTraP2 interpolated the bands from 328 irreducible k-points. The sums over the Fermi surface are at 300 K, without spin–orbit coupling. The plasma frequency is Drude's, unscreened. All electrons are taken to have one mean free path λ, which isn't calculated. Correlations that make electrons heavier are left out.", "These are the figures of the magnetic order that is given, and can change much with that order.", "The remaining notes are on the crystal's structure and ground state.", "r²SCAN can give a metal moments that are too large, or that the real one lacks, and can choose the wrong order."], "caution": "The crystal's structure or ground state is in some doubt; see the notes after the results.", "values": {"plasma_frequency_eV": 2.33, "rms_fermi_velocity_1e5_m_per_s": 2.34, "resistivity_times_mean_free_path_1e-16_ohm_m2": 23.4, "spin_polarisation_of_current_percent": -94}, "structure": {"cell": {"a": 8.306}, "sites": [["Ba", "8c", 0.25, 0.25, 0.25], ["Bi", "4a", 0, 0, 0], ["Zn", "4b", 0.5, 0.5, 0.5], ["O", "24e", 0.2522, 0, 0]], "relaxed_in": "r²SCAN", "starting_structure": "a calculated one from the Open Quantum Materials Database"}, "ground_state": {"method": "r²SCAN", "program": "dft", "energy_above_hull_meV_per_atom": 69, "magnetic_order": "ferromagnetic"}, "notes_on_the_results": {"notes": ["The mean plasma frequency is 0.41 eV for the majority spin and 2.30 eV for the minority spin, which add in squares. In these sums the two spins have 0.05 and 0.49 states per eV and atom, with root-mean-square velocities of 1.30 and 2.43 × 10⁵ m/s. With one relaxation time, the current's spin polarisation is 94%, in favour of the minority spin.", "The remaining notes are on the crystal's structure and ground state.", "The crystal's carriers and moments are those of holes in its anions' p bands. A functional without exact exchange spreads such holes too far, and so can a hybrid on the same symmetric structure. A real crystal would probably trap them, on single anions or in bonds between two, and not be a magnetic metal."]}, "run_times": {"this_property": ["r²SCAN single point with band energies (10 atoms, 9×9×9 k-mesh, bands at 29 k-points, spin-polarised): 25 s on 4 vCPUs (Intel Xeon).", "r²SCAN single point with band energies, 6 runs (10 atoms, 9×9×9 k-mesh, spin-polarised): from 9 s (bands at 56 k-points) to 17 s (bands at 320 k-points) on 16 vCPUs (AMD EPYC), summing to 79 s.", "BoltzTraP2, band interpolation and Boltzmann transport, 4 runs (10 atoms, 13 bands): from 7 s (29 irreducible k-points) to 12 s (328 irreducible k-points) on 4 vCPUs (Intel Xeon), summing to 37 s.", "Together these used 25 vCPU-minutes."]}}